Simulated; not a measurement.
{"formula": "Mn5SiB2", "space_group": "I4/mcm", "property": "a calculation that gave no result", "of": {"calculation": "a slab", "settings": {"faces": 3, "most_electrons": 2100, "hybrid_electrons": 1200, "states": true, "thickness": 12, "hybrid": false}, "face": "(1 0 1)", "cut": "2 of 3"}, "method": {"name": "a slab, for the crystal as relaxed in r²SCAN", "program": "dft"}, "notes": ["The remaining notes are on the crystal's structure and ground state.", "r²SCAN can give a metal moments that are too large, or that the real one lacks, and can choose the wrong order."], "structure": {"cell": {"a": 5.584, "c": 10.397}, "sites": [["Mn", "4c", 0, 0, 0], ["Mn", "16l", 0.1698, 0.6698, 0.1364], ["Si", "4a", 0, 0, 0.25], ["B", "8h", 0.3816, 0.8816, 0]], "relaxed_in": "r²SCAN", "starting_structure": "a calculated one from the Materials Project"}, "ground_state": {"method": "r²SCAN", "program": "dft", "energy_above_hull_meV_per_atom": 28, "magnetic_order": "ferromagnetic"}, "notes_on_the_results": {"notes": ["The slab of (1 0 1) gave no values. A run needed more time or memory than it was given."]}, "run_times": {"this_calculation": ["The learned potential PET-OMat, first guess at the structure, which DFT may not use (16 atoms): 8 s on 4 vCPUs (Intel Xeon).", "The learned potential PET-OMat, screening and relaxations of candidate slabs, 3 runs (at most 96 atoms): from 1.8 min (1 face) to 4.3 min (13 faces) on 16 vCPUs (AMD EPYC), summing to 8.1 min.", "r²SCAN relaxation in a fixed cell, 3 runs (spin-polarised, cell with vacuum): from 2.8 min (32 atoms, 49 k-points, 5 steps) to 16 min (48 atoms, 36 k-points, 6 steps) on 16 vCPUs (AMD EPYC), summing to 22 min.", "r²SCAN relaxation in a fixed cell (48 atoms, 42 k-points, spin-polarised, cell with vacuum, 8 steps): 3.6 h on 32 vCPUs (Intel Xeon).", "r²SCAN single point, 7 runs (spin-polarised): from 79 s (32 atoms, 100 k-points, cell with vacuum) to 39 min (48 atoms, 90 k-points, cell with vacuum) on 16 vCPUs (AMD EPYC), summing to 72 min.", "r²SCAN relaxation in a fixed cell, with its SCF unconverged, 5 runs (spin-polarised, cell with vacuum): from 50 min (48 atoms, 42 k-points, 2 steps) to 8.6 h (96 atoms, 24 k-points) on 16 vCPUs (AMD EPYC), summing to 23 h.", "r²SCAN relaxation in a fixed cell, out of memory, 2 runs (96 atoms, spin-polarised, cell with vacuum): 8 s (24 k-points) and 8 s (18 k-points) on 32 vCPUs (AMD EPYC).", "r²SCAN relaxation in a fixed cell, unfinished (96 atoms, 28 k-points, spin-polarised, cell with vacuum): 6.4 h on 16 vCPUs (AMD EPYC).", "Together these used 613 vCPU-hours."]}}